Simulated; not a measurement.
{"formula": "Ba6SnNb4O18", "space_group": "R-3m", "property": "point defect", "of": {"defect": "K on Ba's site", "site": ["Ba", "6c", 0, 0, 0.3614]}, "method": {"name": "DD-RSH-CAM supercell at one k-point, with the atoms held where r²SCAN left them after a search in PBEsol, and corrected for its size", "program": "VASP 6.6.1, with our DFT code for the band gap and the permittivities, and pydefect 0.10.1 for the correction", "known_error": "Four deep acceptors' levels were 0.4 to 1.2 eV deeper than measured."}, "notes": ["This K has no valence electron left to give once the defect's charge is −1, so at +1 the further holes are on the host's atoms. Only the nearest neighbours are listed, so longer bonds may be left out.", "The remaining notes are on the crystal's structure and ground state.", "In a wide-gap oxide of Ti, V, Nb, Ta, Mo or W, the gap in r²SCAN is typically 0 to 15% below the measured edge of absorption, by our tests."], "caution": "Some of these results are doubtful; see the notes after them.", "values": {"host_band_gap_eV": 5.85, "stable_charges": null, "transition_levels": [{"charges": "+1/0", "above_valence_band_eV": null, "below_conduction_band_eV": null}, {"charges": "0/-1", "above_valence_band_eV": null, "below_conduction_band_eV": null}]}, "structure": {"cell": {"a": 5.816, "c": 42.607}, "sites": [["Ba", "6c", 0, 0, 0.086], ["Ba", "6c", 0, 0, 0.1864], ["Ba", "6c", 0, 0, 0.3614], ["Sn", "3a", 0, 0, 0], ["Nb", "6c", 0, 0, 0.2762], ["Nb", "6c", 0, 0, 0.4492], ["O", "18h", 0.1635, 0.8365, 0.6944], ["O", "18h", 0.1636, 0.8364, 0.2521], ["O", "18h", 0.1634, 0.8366, 0.5313]], "relaxed_in": "r²SCAN", "starting_structure": "a calculated one from the Materials Cloud three-dimensional crystals database, as copied in the data set Massive Atomic Diversity"}, "ground_state": {"method": "r²SCAN", "program": "our DFT code", "energy_above_hull_meV_per_atom": 0, "magnetic_order": "none"}, "notes_on_the_results": {"notes": ["Charges from +1 to −1 were calculated, in a supercell of 87 atoms whose images lie 10.1 Å apart. There, at one mean-value k-point, away from Γ, VASP relaxed eleven defect structures with PBEsol, and then, with r²SCAN, the best at each charge that the defect held. A relaxation stops, often at its first step in the second functional, once it is predicted to gain under 4 meV more in the first or 8 meV in the second, and that gain is counted. One that runs out of steps may have up to 50 meV left. The size correction (after Kumagai and Oba) uses a static permittivity of 20 to 37 by axis. Of three sites it is on the one that is lowest at a charge of −1, by 0.13 and 0.16 eV in PBEsol. Its other charges were started only there, and on another site its levels may differ.", "VASP then ran DD-RSH-CAM on three of the defect's structures and on the perfect cell, with the atoms held. Those are the states that were stable in r²SCAN or might become so, and the hybrid hasn't tested any other charge. The valence-band top is the perfect cell's highest level, moved by r²SCAN's step from its k-point to the true top, and the gap of 5.9 eV is DD-RSH-CAM's by our DFT code. These values leave out spin–orbit coupling, which narrows the ground state's gap by 0.02 eV. DD-RSH-CAM's share of exact exchange falls from 100% at short range to 22% at long range, which is the inverse of the crystal's electronic permittivity, and is half way between at 0.3 Å. Where a band edge is made of d levels whose shell isn't full, DD-RSH-CAM's gap can be far too wide: by 1 to 3 eV in the monoxides from MnO to NiO (Liu et al., 2020, J. Phys.: Condens. Matter 32, 015502). In our tests it is 0.7 eV too wide in TiO₂, whose shell is empty, and in LiCoO₂, whose cobalt has no moment, it is 6.5 eV where HSE06 gives 4.2.", "The study in r²SCAN has these doubts. A hole traps itself beside it by 0.58 eV, and in the perfect crystal by 0.61 eV, so the defect hardly binds it, and the energy and levels at a charge of 0 aren't counted. The hybrid ran only on its structures, so a level beside a charge of 0 isn't settled here either.", "As the Fermi level rises through the gap, the defect's charge seems to go from +1 to 0, then −1. (+1/0) isn't settled, and came out 0.94 eV above the valence-band top and 4.91 eV below the conduction-band bottom. (0/−1) isn't settled, and came out 1.35 eV above the valence-band top and 4.50 eV below the conduction-band bottom.", "Counting from the valence-band top, the study from r²SCAN's energies, in HSE06's gap of 4.8 eV, has (0/−1) at 0.58 eV. That puts (0/−1) 4.19 eV below HSE06's conduction-band bottom. That study's energy at a charge of 0 isn't plain r²SCAN's, whose self-interaction tends to spread a carrier. The trapped hole's energy is taken from its orbital, as calculated in the same structure without that carrier. Not all of that study's levels are settled.", "At a charge of −1, it has 12 O at 2.87 to 2.95 Å, where Ba had 12 O at 2.84 to 2.91 Å. At a charge of 0, with one unpaired electron and 60% of the atoms' spin on one O, it has 12 O at 2.86 to 2.96 Å, where Ba had 12 O at 2.84 to 2.91 Å. At a charge of +1, it has 11 O at 2.58 to 2.99 Å, where Ba had 12 O at 2.84 to 2.91 Å (of which 1 O is now 3.24 Å away), and 2 O atoms have moved 0.6 to 0.8 Å off their sites, and two O have formed a bond of 1.54 Å.", "At a charge of +1, DD-RSH-CAM leaves a force of 1.8 eV/Å, net of any in the perfect cell, on an atom, so that state might gain up to some tenths of an eV by relaxing. With self-interaction taken out, the study in r²SCAN traps a hole 0.58 eV from the valence-band top, at a charge of 0. Methods can differ by half an eV or more on such a carrier, even on one structure.", "No starting structure put a second hole into the first one's distortion, so a state with two may lie lower than any here, which would deepen its level or add one."]}, "run_times": {"this_property": ["Our DFT code, r²SCAN DFPT permittivity and Born charges with their ground state (29 atoms, 32 k-points, further k-points of its own for the field's response): 41 s on 16 vCPUs (AMD EPYC).", "Our DFT code, RPA@r²SCAN dielectric matrix at one q-point with its ground state (29 atoms, 4 k-points, 1,736 empty bands, 150 eV screening cutoff): 86 s on 16 vCPUs (Intel Xeon).", "Our DFT code, DD-RSH-CAM single point (29 atoms, 16 k-points): 49 s on 16 vCPUs (AMD EPYC).", "Our DFT code, DD-RSH-CAM's screened stand-in single point with band energies (29 atoms, 16 k-points, bands at 5 k-points): 3.5 min on 16 vCPUs (AMD EPYC).", "Our DFT code, r²SCAN single point (29 atoms, 32 k-points): 14 s on 4 vCPUs (AMD EPYC).", "Our DFT code, HSE06 single point with band energies (29 atoms, 16 k-points, bands at 5 k-points): 3.0 min on 16 vCPUs (AMD EPYC).", "Our DFT code, r²SCAN single point with band energies (29 atoms, 50 k-points, bands at 4 k-points): 18 s on 4 vCPUs (AMD EPYC).", "Our DFT code, r²SCAN DFPT Γ-point phonons, permittivity and Born charges with their ground state (29 atoms, 32 k-points, further k-points of its own for the field's response): 1.8 min on 16 vCPUs (AMD EPYC).", "pydefect, finite-size charge corrections, 19 runs: 2 to 4 s each on 4 vCPUs (AMD EPYC), summing to 53 s.", "Its runs, timed or not, include those on the perfect crystal, and the semilocal search for the defect's structures."]}}